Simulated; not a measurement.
{"formula": "Bi2HfS5", "space_group": "Cmcm", "property": "electric field gradients and quadrupole couplings", "method": {"name": "r²SCAN+rVV10", "program": "dft", "known_error": "In our tests on 74 crystals, 83 quadrupole couplings of various elements lay typically 10% from the measured ones, and within 25% four times in five, though small ones can be far off."}, "notes": ["The gradients are for atoms at rest. Vzz is the tensor's principal value of largest size. A coupling is the size of eQVzz/h, for the isotope's tabulated quadrupole moment Q (Stone, IAEA, INDC(NDS)-0833, 2021, and for Bi arXiv:2503.19488). A site's number counts its element's sites in the structure's order. The gradients are calculated with harder PAW data than usual, which can change the gradients at elements other than Bi by about a tenth.", "Spin–orbit coupling is left out, which can move the gradients at and beside Bi and Hf. In our tests it moved some heavy elements' by next to nothing, and Bi's in Bi₂Se₃ by over half.", "The remaining notes are on the crystal's structure and ground state.", "Without spin–orbit coupling, the gap in r²SCAN+rVV10 of a compound of Pb, Bi or Po can be far wider than the real one, as it is in PbTe and Bi₂Te₃.", "With spin–orbit coupling a gap in r²SCAN+rVV10 is usually too narrow, so it needn't be nearer the real one than the gap without."], "caution": "Some of these results are doubtful; see the notes after them.", "structure": {"cell": {"a": 5.279, "b": 13.301, "c": 12.758}, "sites": [["Bi", "8f", 0, 0.1443, 0.0615], ["Hf", "4c", 0, 0.8053, 0.25], ["S", "4c", 0, 0.2737, 0.25], ["S", "8f", 0, 0.0532, 0.6231], ["S", "8f", 0, 0.3085, 0.5883]], "relaxed_in": "r²SCAN+rVV10", "starting_structure": "a calculated one from the Alexandria database"}, "values": {"sites": {"Bi": {"Vzz_1e21_V_per_m2": -20.1, "asymmetry": 0.83, "Vzz_axis": "towards a neighbouring S", "isotope": "209Bi", "quadrupole_coupling_size_MHz": 206, "highest_NQR_line_MHz": 32.3}, "Hf": {"Vzz_1e21_V_per_m2": 17.4, "asymmetry": 0.65, "isotope": "177Hf", "quadrupole_coupling_size_MHz": 1419, "highest_NQR_line_MHz": 290}, "S1": {"Vzz_1e21_V_per_m2": 2.07, "asymmetry": 0.75, "isotope": "33S", "quadrupole_coupling_size_MHz": 3.47, "highest_NQR_line_MHz": 1.89}, "S2": {"Vzz_1e21_V_per_m2": -6.52, "asymmetry": 0.67, "isotope": "33S", "quadrupole_coupling_size_MHz": 10.9, "highest_NQR_line_MHz": 5.86}, "S3": {"Vzz_1e21_V_per_m2": 4.53, "asymmetry": 0.79, "isotope": "33S", "quadrupole_coupling_size_MHz": 7.6, "highest_NQR_line_MHz": 4.17}}}, "ground_state": {"method": "r²SCAN+rVV10", "program": "dft", "energy_above_hull_meV_per_atom": 134, "magnetic_order": "none"}, "notes_on_the_results": {"notes": ["By Löwdin's projections, Bi's p orbital along the axis of Vzz holds 0.72 electrons, and the two across it 0.68 each on average. These counts move charge from anions to cations, so they compare only between sites with like neighbours, and to about 0.03 electron. In our tests an imbalance of under 0.2 electron followed the gradient poorly.", "Where the asymmetry is near 1, Vzz's sign and axis say little."]}, "run_times": {"this_property": ["r²SCAN+rVV10 single point with electric field gradients (16 atoms, 80 k-points, 800 eV cutoff): 2.0 min on 4 vCPUs (AMD EPYC).", "r²SCAN+rVV10 single point (16 atoms, 80 k-points): 46 s on 4 vCPUs (AMD EPYC).", "Together these used 11 vCPU-minutes."]}}